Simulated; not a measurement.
{"formula": "LaAg7Al5", "space_group": "Imm2", "property": "orbital make-up of the electronic states", "method": {"name": "r²SCAN, with Löwdin's projections of the states", "program": "our DFT code", "known_error": "In our tests on 61 crystals, our DFT code and VASP agreed within 0.05 eV on a centre and 1 point on a share nine times in ten, but another choice of orbitals often changes a share by 10 to 60% of itself, and typically moves a centre by 0.1 eV, or by 0.3 for an early metal's d and 0.7 for a metal's p."}, "notes": ["Our DFT code projects the states on free atoms' orbitals, made orthogonal by Löwdin's method, and our own script averages over energy, so counts and shares are approximate.", "A shell's centre is the mean energy of the middle 80% of its filled states, over all its element's atoms, and its marks are the means around their 10% and 90% points. Its count includes its share of the bonds, so a formally empty shell has one too.", "Energies are from the Fermi level, and states are counted down to −12 eV, or −17 for La 5d and Al 3p. A shell may have gaps between its marks, so its centre is a mean and needn't be a level. Weight in a distant band can pull a mark far out, and the centre too.", "Densities of states are of both spins, and are converged to about 5%, except beside narrow peaks and in dips. Those at the Fermi level are averaged over about 0.1 eV, so beside a steep edge they take in its tail.", "The rest of the states lies in shells that aren't named, such as most elements' outer s, or in no orbital, as between the atoms. Most metals' empty p shells aren't projected on, so their neighbours' counts and shares take in part of that weight.", "The d shell of La is wide enough to take in part of the neighbours' states, so its weight in the filled states and at the Fermi level can be too high.", "The f shell of La is empty in the free atom, so its count is mixed in from other states, and its weight in the filled states and at the Fermi level depends much on the projection."], "values": {"filled_shells": {"La 5d": {"electrons_per_atom": 2.5, "centre_eV": -2.3, "lower_mark_eV": -6.5, "upper_mark_eV": -0.3}, "La 4f": {"electrons_per_atom": 0.1, "centre_eV": -2.44, "lower_mark_eV": -6.0, "upper_mark_eV": -0.2}, "Ag 4d": {"electrons_per_atom": 9.8, "centre_eV": -5.42, "lower_mark_eV": -6.4, "upper_mark_eV": -4.2}, "Al 3p": {"electrons_per_atom": 2.5, "centre_eV": -3.62, "lower_mark_eV": -7.4, "upper_mark_eV": -0.7}}, "states_at_the_fermi_level_per_eV_per_atom": 0.34, "mean_states_per_eV_per_atom_in_ranges_from_the_fermi_level": {"−1.5 to 0 eV": 0.35, "−0.3 to 0 eV": 0.32, "0 to 0.3 eV": 0.26, "0 to 1.5 eV": 0.3}, "shares_at_the_fermi_level_percent": {"Al 3p": 36, "La 5d": 23, "Ag 4d": 8, "La 4f": 2, "the rest": 31}, "states_at_the_fermi_level_per_eV_per_atom_of_its_element": {"La 5d": 1.01, "La 4f": 0.076, "Ag 4d": 0.051, "Al 3p": 0.31}}, "structure": {"cell": {"a": 5.376, "b": 9.38, "c": 9.26}, "sites": [["La", "2a", 0, 0, 0], ["Ag", "2a", 0, 0, 0.34], ["Ag", "2a", 0, 0, 0.65], ["Ag", "2b", 0, 0.5, 0.2756], ["Ag", "4d", 0, 0.2887, 0.5048], ["Ag", "4d", 0, 0.3473, 0.9945], ["Al", "2b", 0, 0.5, 0.7279], ["Al", "8e", 0.2483, 0.2541, 0.2509]], "relaxed_in": "r²SCAN", "starting_structure": "a calculated one from the Alexandria database"}, "ground_state": {"method": "r²SCAN", "program": "our DFT code", "energy_above_hull_meV_per_atom": 0, "magnetic_order": "none"}, "notes_on_the_results": {"notes": ["Within 1.5 eV of the Fermi level the density of states, per eV and atom and averaged over about 0.1 eV, is highest (0.41) at −1.05 eV. Within 1.5 eV of the Fermi level it is lowest (0.20) at +0.35 eV."]}, "run_times": {"this_property": ["Our DFT code, r²SCAN single point with density of states (13 atoms, 8×8×8 k-mesh, 14×14×14 k-mesh for the density of states): 2.0 min on 16 vCPUs (AMD EPYC)."]}}